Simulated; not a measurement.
{"formula": "Ti2VGa3", "space_group": "Immm", "property": "orbital make-up of the electronic states", "method": {"name": "r²SCAN, with Löwdin's projections of the states", "program": "our DFT code", "known_error": "In our tests on 61 crystals, our DFT code and VASP agreed within 0.05 eV on a centre and 1 point on a share nine times in ten, but another choice of orbitals often changes a share by 10 to 60% of itself, and typically moves a centre by 0.1 eV, or by 0.3 for an early metal's d and 0.7 for a metal's p."}, "notes": ["Our DFT code projects the states on free atoms' orbitals, made orthogonal by Löwdin's method, and our own script averages over energy, so counts and shares are approximate.", "A shell's centre is the mean energy of the middle 80% of its filled states, over all its element's atoms, and its marks are the means around their 10% and 90% points. Its count includes its share of the bonds, so a formally empty shell has one too.", "Energies are from the Fermi level, and states are counted down to −17 eV. A shell may have gaps between its marks, so its centre is a mean and needn't be a level. Weight in a distant band can pull a mark far out, and the centre too.", "Densities of states are of both spins, and are converged to about 5%, except beside narrow peaks and in dips. Those at the Fermi level are averaged over about 0.1 eV, so beside a steep edge they take in its tail.", "The rest of the states lies in shells that aren't named, such as most elements' outer s, or in no orbital, as between the atoms. Most metals' empty p shells aren't projected on, so their neighbours' counts and shares take in part of that weight."], "caution": "The crystal's structure or ground state is in some doubt; see the notes after the results.", "structure": {"cell": {"a": 3.605, "b": 3.874, "c": 13.465}, "sites": [["Ti", "4i", 0, 0, 0.1621], ["V", "2b", 0, 0.5, 0.5], ["Ga", "2d", 0.5, 0, 0.5], ["Ga", "4i", 0, 0, 0.3588]], "relaxed_in": "r²SCAN", "starting_structure": "a calculated one from the Alexandria database"}, "values": {"filled_shells": {"Ti 3d": {"electrons_per_atom": 2.9, "centre_eV": -1.41, "lower_mark_eV": -4.3, "upper_mark_eV": -0.3}, "V 3d": {"electrons_per_atom": 3.9, "centre_eV": -1.45, "lower_mark_eV": -4.1, "upper_mark_eV": -0.3}, "Ga 4s": {"electrons_per_atom": 1.1, "centre_eV": -6.73, "lower_mark_eV": -9.7, "upper_mark_eV": -3.0}, "Ga 4p": {"electrons_per_atom": 2.5, "centre_eV": -2.98, "lower_mark_eV": -7.5, "upper_mark_eV": -0.9}}, "states_at_the_fermi_level_per_eV_per_atom": 0.5, "mean_states_per_eV_per_atom_in_ranges_from_the_fermi_level": {"−1.5 to 0 eV": 0.83, "−0.3 to 0 eV": 0.59, "0 to 0.3 eV": 0.45, "0 to 1.5 eV": 0.77}, "shares_at_the_fermi_level_percent": {"Ti 3d": 54, "V 3d": 29, "Ga 4p": 13, "Ga 4s": 1, "the rest": 3}, "states_at_the_fermi_level_per_eV_per_atom_of_its_element": {"Ti 3d": 0.81, "V 3d": 0.87, "Ga 4s": 0.005, "Ga 4p": 0.13}}, "ground_state": {"method": "r²SCAN", "program": "our DFT code", "energy_above_hull_meV_per_atom": 60, "magnetic_order": "antiferromagnetic"}, "notes_on_the_results": {"notes": ["Within 1.5 eV of the Fermi level the density of states, per eV and atom and averaged over about 0.1 eV, is highest (1.23) at +1.45 eV. Within 1.5 eV of the Fermi level it is lowest (0.41) at +0.35 eV.", "The remaining notes are on the crystal's structure and ground state.", "Only some starts reach its moments, and DFT often gives such a metal moments that the real one lacks, so this one's may not be real."]}, "run_times": {"this_property": ["Our DFT code, r²SCAN single point with density of states (12 atoms, 500 k-points, 3,249-point k-mesh for the density of states, spin-polarised): 1.9 min on 16 vCPUs (AMD EPYC)."]}}